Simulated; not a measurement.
{"fragment": "CH3CH(CH3)NC(CH3)NC(CH3)CH3", "formula": "C8H16N2", "face": "NiAl(100)", "about": "Part of a network of reactions for the thermal atomic layer deposition of NiAl on itself. The slab was cut from the crystal at rev-vdW-DF2's lattice (a = 2.881 Å), and is 8.6 Å thick, with its lowest 57% of atoms held and Al outermost. In rev-vdW-DF2 its surface energy is 26% above that of the lowest face that was tried, (110), at chemical potentials midway between those of the film's equilibria with its two neighbouring solids. In rev-vdW-DF2's tests of this slab with Cl, CO and an adatom, a finer k-mesh than the energies' moved an energy of adsorption by up to 0.02 eV (1.4%), a wider cell (where the site was the same) by 0.007 eV (0.4%), and more held layers by 0.03 eV (1.9%), where the percentages are of those energies' mean size.", "method": "Plane-wave PAW DFT. rev-vdW-DF2 made the structures and vibrations, from starts that learned potentials proposed, and r²SCAN+rVV10, optB88-vdW and RPBE are single points on those structures. optB88-vdW is close kin to rev-vdW-DF2, so their agreement shows little, and RPBE has no dispersion, so it binds large fragments too weakly. A star marks what is adsorbed. Each fragment is alone in its cell on a clean face, where a film that grows is crowded and rough. Energies are electronic, with no zero-point energy unless they say so. The slab is Al72Ni54, with its lowest 72 atoms held, in a cell of 1.49 nm² by 27.5 Å, with a dipole correction. Its k-mesh is 2×2 shifted for structures and 3×3 shifted for energies, which are extrapolated from a Gaussian smearing of 0.2 eV. Each energy had a search for lower electronic states. rev-vdW-DF2's also tested for a magnet, and the other methods have spin only where it found one. Free molecules and solids were relaxed in rev-vdW-DF2 too, in cells and meshes of their own, and each method has one cutoff for them and the slab. Atoms count as bonded within 1.22 times the sum of their covalent radii plus 0.1 Å, and hollows of different stacking aren't told apart. Wavenumbers are with the slab held still, so by the reduced mass the stretch of a bond to one of its atoms is too low, by up to about half where that atom is much the lighter.", "search": "The learned potential PET-MAD relaxed 112 starts, which were made by docking it at random sites. It then tried 96 changes to the lowest. Another learned potential relaxed 144 more starts. DFT relaxed 3 of the proposed structures.", "known_errors": ["Against 9 binding energies of H, O and small molecules on Ru, Rh and Ir, derived from measurements, the mean absolute error was 0.33 eV (29% of the mean size) in rev-vdW-DF2, 0.49 (43%) in r²SCAN+rVV10, 0.33 (29%) in optB88-vdW and 0.29 (25%) in RPBE. In rev-vdW-DF2, all of them were too strong. RPBE's error is mostly that of NH₃ and two alkanes, which it binds too weakly or not at all. In rev-vdW-DF2, 7 differences between them of over 0.2 eV (0.61 on average) were 25% off, and 100% had the right sign. So rev-vdW-DF2 missed our pass mark (0.2 eV and 25%, with differences under 50% off and 85% right in sign). Trends between faces are barely tested. No measured case had a halogen, a precursor or a large ligand, or was on Mo or a compound.", "A random 75 early fragments were searched again, about three times as hard and from another seed. In rev-vdW-DF2 that found a state over 0.1 eV lower (3% of a mean formation energy) in 6 of them, by at most 0.8 eV. The larger ones among them had had about 50 to 65 starts on PET-MAD, where later ones have 112."], "first_starts_that_became_something_else_on_PET-MAD": {"CH3CH(CH3)NCCH3* + CH3C(CH3)N*": 2, "cyclo[C(CH3)(NCH(CH3)2)C(CH3)2N]*": 1}, "adsorption_energy_eV": {"reaction": "CH3CH(CH3)NC(CH3)NC(CH3)CH3(g) → CH3CH(CH3)NC(CH3)NC(CH3)CH3*", "rev-vdW-DF2": -3.55, "r²SCAN+rVV10": -3.79, "optB88-vdW": -3.7, "RPBE": -1.77, "range": "2.02 eV, 63% of their mean size (0.24 eV without RPBE)", "signs": "agree"}, "formation_energy_eV": {"reaction": "8 CH4(g) + 2 NH3(g) → CH3CH(CH3)NC(CH3)NC(CH3)CH3* + 11 H2(g)", "rev-vdW-DF2": 4.34, "r²SCAN+rVV10": 5.16, "optB88-vdW": 4.07, "RPBE": 7.54, "range": "3.47 eV, 66% of their mean size (1.09 eV without RPBE)", "signs": "agree"}, "desorption": {"about": "Whole, by detailed balance with an ideal gas, assuming that every collision sticks with no barrier, on 15 sites a nm². It may react sooner. The adsorbate's atoms vibrate harmonically on a rigid slab, with imaginary modes and those under 50 cm⁻¹ raised to that, which understates the entropy of what is loosely bound.", "°C": [200, 300, 400], "rev-vdW-DF2_zero_point_change_on_adsorbing_eV": 0.03, "free_energy_of_adsorption_at_10_Pa_eV": {"rev-vdW-DF2": [-1.95, -1.62, -1.3], "r²SCAN+rVV10": [-2.18, -1.85, -1.53], "optB88-vdW": [-2.1, -1.77, -1.45], "RPBE": [-0.17, 0.16, 0.48]}, "log10_rate_constant_per_s": {"rev-vdW-DF2": [-16.9, -10.5, -5.9], "r²SCAN+rVV10": [-19.4, -12.5, -7.7], "optB88-vdW": [-18.5, -11.8, -7.1], "RPBE": [2.0, 5.2, 7.4], "range": [21.4, 17.7, 15.1], "range_without_RPBE": [2.5, 2.0, 1.8]}}, "in_rev-vdW-DF2": {"bonded": "C to 1 Al; N to 1 Al (×2)", "bonds_to_the_slab_Å": {"C5–Al(s)": [2.18], "N10–Al(s)": [1.88], "N16–Al(s)": [1.97]}, "own_bonds_Å": {"C1–C5": 1.53, "C5–C6": 1.53, "C5–N10": 1.52, "N10–C11": 1.34, "C11–C12": 1.51, "C11–N16": 1.35, "N16–C17": 1.5, "C17–C19": 1.53, "C17–C23": 1.53}, "bader_charge_e": -1.7, "bader_charges_e": {"C1": 0.01, "C5": -0.23, "C6": 0.01, "N10": -1.38, "C11": 0.99, "C12": 0.02, "N16": -1.34, "C17": 0.32, "C19": 0.02, "C23": 0.02}, "work_function_eV": {"clean": 4.24, "with_it": 3.51}, "largest_move_of_a_slab_atom_Å": 0.25, "wavenumbers_cm-1": "46 64 89 95 101 146 152 162 170 207 209 224 229 242 265 289 321 341 381 409 432 441 457 558 580 702 761 812 875 896 901 906 926 975 994 1007 1021 1077 1109 1113 1117 1127 1156 1285 1318 1335 1345 1351 1357 1369 1384 1407 1415 1423 1426 1430 1434 1439 1441 1449 1462 1465 2791 2882 2890 2927 2933 2935 2944 2960 2966 2968 2995 2997 3016 3030 3075 3116", "poses_and_their_eV_above_it_on_the_structures_mesh": [["C to 1 Al; N to 1 Al (×2)", 0.0], ["C to 1 Al; N to 1 Al (×2)", 0.05]], "structure_Å": "C1 0.00 0.00 2.86; H2 0.23 0.30 3.89; H3 -0.82 -0.73 2.92; H4 -0.39 0.90 2.34; C5 1.19 -0.61 2.11; C6 1.76 -1.80 2.89; H7 2.68 -2.19 2.41; H8 1.02 -2.62 2.91; H9 2.00 -1.56 3.94; N10 2.24 0.44 1.76; C11 3.04 1.15 2.57; C12 3.02 0.87 4.05; H13 3.74 0.07 4.27; H14 3.29 1.75 4.64; H15 2.03 0.53 4.37; N16 3.90 2.05 2.04; C17 4.78 2.90 2.90; H18 5.39 3.45 2.15; C19 4.04 4.01 3.65; H20 3.38 4.56 2.96; H21 4.77 4.73 4.06; H22 3.42 3.65 4.49; C23 5.82 2.15 3.74; H24 6.63 2.85 4.01; H25 5.41 1.74 4.68; H26 6.26 1.33 3.16; Al(s) 0.44 -1.35 0.20; Al(s) 2.33 0.57 -0.11; Al(s) 4.26 2.48 0.16"}, "run_times": ["a search for a fragment's poses with the learned potential PET-MAD (152 atoms): 1,092 s on 16 vCPUs (Intel Xeon).", "relaxations with a learned potential, and not DFT (152 atoms): 44 s on one shared H100.", "rev-vdW-DF2 relaxation of a slab, 4 runs (126 to 152 atoms): 69 to 1,381 s each on 16 vCPUs (AMD EPYC, Intel Xeon).", "rev-vdW-DF2 single point on a slab, with a search for lower electronic states, 3 runs (126 to 152 atoms): 41 to 721 s each on 16 vCPUs (AMD EPYC).", "r²SCAN+rVV10 single point on a slab, with a search for lower electronic states, 2 runs (126 to 152 atoms): 289 to 311 s each on 16 vCPUs (AMD EPYC, Intel Xeon).", "optB88-vdW single point on a slab, with a search for lower electronic states, 2 runs (126 to 152 atoms): 77 to 259 s each on 16 vCPUs (AMD EPYC, Intel Xeon).", "RPBE single point on a slab, with a search for lower electronic states, 2 runs (126 to 152 atoms): 104 to 196 s each on 16 vCPUs (AMD EPYC, Intel Xeon).", "rev-vdW-DF2 force constants of an adsorbate by finite differences in the DFT code, 5 runs (152 atoms): 917 to 1,515 s each on 16 vCPUs (AMD EPYC, Intel Xeon)."]}